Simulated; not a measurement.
{"formula": "Ba3MgRuIrO9", "space_group": "P-3m1", "property": "dielectric response", "method": {"name": "PBEsol+U (U = 2.5 eV on Ir and 3.5 eV on Ru) perturbation theory, at 0 K, in its magnetic order and averaged over that order's domains", "program": "dft", "known_error": "In our tests of PBEsol on magnetic insulators, nearly all with a U, the electronic permittivity was typically 17% above the measured one (17 crystals, whose mean errors ran from 5 to 40%), and the static one typically 15% off, mostly too high, and at worst by about 43% (19, many measured at room temperature), but no tested crystal had a moment on a 4d or 5d metal."}, "notes": ["The remaining notes are on the crystal's structure and ground state.", "With spin–orbit coupling a gap in r²SCAN is usually too narrow, so it needn't be nearer the real one than the gap without.", "The magnetic orders were compared without spin–orbit coupling, which is strong on Ru and Ir, and can change which is lowest.", "r²SCAN can choose the wrong magnetic order, or give one to a crystal that really has none."], "caution": "Some of these results are doubtful; see the notes after them.", "structure": {"cell": {"a": 5.773, "c": 14.212}, "sites": [["Ba", "2c", 0, 0, 0.2488], ["Ba", "2d", "1/3", "2/3", 0.0883], ["Ba", "2d", "1/3", "2/3", 0.41], ["Mg", "1a", 0, 0, 0], ["Mg", "1b", 0, 0, 0.5], ["Ru", "2d", "1/3", "2/3", 0.6531], ["Ir", "2d", "1/3", "2/3", 0.8448], ["O", "6i", 0.1717, 0.8283, 0.583], ["O", "6i", 0.1709, 0.8291, 0.9181], ["O", "6i", 0.484, 0.516, 0.7498]], "relaxed_in": "r²SCAN", "starting_structure": "a calculated one from the Materials Project"}, "values": {"static_permittivity": null, "electronic_permittivity": null, "ionic_permittivity": null, "refractive_index": null, "principal_refractive_indices": null, "birefringence": null, "reflectance_below_the_gap": null, "electronic_polarisability_Å3_per_formula_unit": null, "static_permittivity_tensor": null, "electronic_permittivity_tensor": null, "born_charges_e": null, "infrared_active_frequencies_cm-1": null, "permittivity_that_each_adds": null, "other_optical_frequencies_cm-1": null, "highest_polar_longitudinal_frequency_cm-1": null}, "ground_state": {"method": "r²SCAN", "program": "dft", "energy_above_hull_meV_per_atom": 3, "magnetic_order": "antiferromagnetic"}, "notes_on_the_results": {"notes": ["In r²SCAN the gap is under 0.3 eV, so the crystal was relaxed again in PBEsol+U, with a U of 2.5 eV on Ir and 3.5 eV on Ru. These results are for that crystal, and the structure that is given is the one from which it began. The new cell is 1.9% smaller, and its gap on the k-mesh is 0.24 eV.", "The numbers that follow are only as calculated, and are too unsure to count as results. In PBEsol+U the least direct gap is only 0.23 eV, under our limit of 0.3 eV, below which the response to a field may not be converged.", "Electronic permittivity ε∞, with the ions held: 21.44 in the plane of a and b and 13.71 along c, with a mean of 18.86. Well below the gap and above the vibrations, the mean gives a refractive index of 4.343, and the birefringence is 0.927, with the lower index for a field along c. The least direct gap is only 0.23 eV in PBEsol+U, whose gaps are usually too narrow, so the electronic permittivity and the figures that grow with it may be too large. In our tests r²SCAN's ε∞ was 7% above measurement in GaAs, but 29% in Cu₂O, whose band edge has d states.", "Born charges in e, as means over directions, with their range over an element's sites: Ba +2.32 to +3.87, Mg −0.70 to +4.20, Ru +2.39, Ir −5.45, O −2.62 to +2.52.", "The static permittivity is too unsure to count as a result. A vibration at Γ is imaginary, at 102i cm⁻¹, so in PBEsol+U the crystal would distort, unless zero-point motion or heat holds it. The ions' response holds only at a minimum. Moving the atoms along the vibration at 102i cm⁻¹ would lower the space group to Cm or C2, or further, depending on how its components are combined. From the electrons and the real vibrations alone, the static permittivity would be 69.8 in the plane of a and b and 41.5 along c, with a mean of 60.3. That leaves out a polar vibration that came out imaginary or at zero, so a real crystal's value may be far higher for a field along that vibration's dipole.", "Optical vibrations at Γ, without the longitudinal shift, run from 102i to 764 cm⁻¹, and number 87. The lowest optical vibration's kinetic energy is 63% O and 27% Ba, and the highest one's 94% O. With the field that a long polar wave brings, the polar vibrations reach 725 cm⁻¹ at most, so the highest frequency is still the 764 of one that isn't polar.", "By site, the lowest vibration's kinetic energy is 54% O2 and 21% Ba2.", "Spin–orbit coupling closes the gap in r²SCAN, so these values, which leave it out, may be far off.", "The remaining notes are on the crystal's structure and ground state.", "In its magnetic order, a distortion strains the crystal by up to 0.4% and shifts atoms by up to 0.02 Å, which is averaged out in the structure that is given.", "Without a U, the gap in r²SCAN of a compound with moments on an open d shell can be several times too narrow."]}, "run_times": {"this_property": ["PBEsol+U single point, 9 runs (60 atoms, spin-polarised): from 15 s (15 k-points) to 1.7 min (80 k-points) on 16 vCPUs (Intel Xeon), summing to 5.5 min.", "PBEsol+U search for the lowest filling of the orbitals (60 atoms, 6 k-points, spin-polarised, light settings): 2.3 min on 16 vCPUs (Intel Xeon).", "PBEsol+U relaxation (60 atoms, 25 k-points, spin-polarised, 8 steps): 54 s on 16 vCPUs (Intel Xeon).", "PBEsol+U single point with band energies, 2 runs (60 atoms, 64 k-points, spin-polarised): 77 s (bands at 26 k-points) and 94 s (bands at 66 k-points) on 16 vCPUs (Intel Xeon).", "PBEsol+U DFPT Γ-point phonons, permittivity and Born charges with their ground state (60 atoms, 64 k-points, further k-points of its own for the field's response, spin-polarised): 4.3 h on 16 vCPUs (Intel Xeon).", "Together these used 72 vCPU-hours."]}}